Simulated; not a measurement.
{"series": "Two layers of WS₂, parallel", "what_changes": "the biaxial strain", "about": "These values are gathered from the members' own records, and the series may have further members that aren't given here. A pair of members is compared in the methods that have both. The methods disagree on it if two put it in opposite orders, each by more than any stated margin, and it's otherwise too close to tell if one is within that margin. Signs are counted likewise. A percentage is null where the mean size is within the margin. Agreement between methods doesn't show that they're right.", "quantities": [{"quantity": "the size of the change in the potential's step between the two hollow stackings, in mV", "methods_and_checks": ["Plane-wave PAW DFT in VASP, for free-standing layers with static nuclei, each in its method's own structure. Any values in HSE06 or the RPA are instead single points on the r²SCAN+rVV10 structures. Each layer's type of structure is assumed, and it may never have been made in that form. r²SCAN+rVV10's steps are 10% off measured ones in bilayers and 20% in thicker stacks, for BN and dichalcogenides. It puts MoS₂'s above those of WS₂, MoSe₂ and WSe₂, where the one study of all four puts it lowest. Barriers, binding energies and gaps weren't checked against measurements, and the one wall's width that was is 51% too large. "], "members": [{"member": "−4% strain", "r²SCAN+rVV10": 80.6, "LDA": 119.1, "HSE06-D3(BJ)": 72.2}, {"member": "−2% strain", "r²SCAN+rVV10": 93.8, "LDA": 140.8, "HSE06-D3(BJ)": 84.0}, {"member": "−1% strain", "r²SCAN+rVV10": 100.1, "LDA": 150.2, "HSE06-D3(BJ)": 89.6}, {"member": "0% strain", "r²SCAN+rVV10": 106.3, "LDA": 159.8, "HSE06-D3(BJ)": 95.2}, {"member": "+1% strain", "r²SCAN+rVV10": 112.4, "LDA": 170.1, "HSE06-D3(BJ)": 101.2}, {"member": "+2% strain", "r²SCAN+rVV10": 118.1, "LDA": 179.5, "HSE06-D3(BJ)": 106.6}, {"member": "+4% strain", "r²SCAN+rVV10": 130.8, "LDA": 196.5, "HSE06-D3(BJ)": 117.9}], "agreement": {"all methods": {"on_each_member's_sign": {"agree": 7, "disagree": 0}, "on_each_pair's_order": {"agree": 21, "disagree": 0}}, "LDA against r²SCAN+rVV10": {"on_each_member's_sign": {"agree": 7, "disagree": 0}, "on_each_pair's_order": {"agree": 21, "disagree": 0}, "mean_difference": 53.4, "mean_absolute_difference_as_percent_of_the_mean_size": 50.4, "mean_absolute_difference_in_changes_between_members_as_percent_of_their_mean_size": 55.8}, "HSE06-D3(BJ) against r²SCAN+rVV10": {"on_each_member's_sign": {"agree": 7, "disagree": 0}, "on_each_pair's_order": {"agree": 21, "disagree": 0}, "mean_difference": -10.8, "mean_absolute_difference_as_percent_of_the_mean_size": 10.2, "mean_absolute_difference_in_changes_between_members_as_percent_of_their_mean_size": 8.3}}}, {"quantity": "the barrier to sliding out of the lower hollow, in meV per cell"}, {"quantity": "the binding energy, in meV/Å²"}, {"quantity": "the spacing in the lower hollow, in Å", "methods_and_checks": ["Plane-wave PAW DFT in VASP, for free-standing layers with static nuclei, each in its method's own structure. Any values in HSE06 or the RPA are instead single points on the r²SCAN+rVV10 structures. Each layer's type of structure is assumed, and it may never have been made in that form. r²SCAN+rVV10's steps are 10% off measured ones in bilayers and 20% in thicker stacks, for BN and dichalcogenides. It puts MoS₂'s above those of WS₂, MoSe₂ and WSe₂, where the one study of all four puts it lowest. Barriers, binding energies and gaps weren't checked against measurements, and the one wall's width that was is 51% too large. "], "members": [{"member": "−4% strain", "r²SCAN+rVV10": 3.188, "LDA": 3.005}, {"member": "−2% strain", "r²SCAN+rVV10": 3.162, "LDA": 2.969}, {"member": "−1% strain", "r²SCAN+rVV10": 3.15, "LDA": 2.954}, {"member": "0% strain", "r²SCAN+rVV10": 3.137, "LDA": 2.934}, {"member": "+1% strain", "r²SCAN+rVV10": 3.123, "LDA": 2.917}, {"member": "+2% strain", "r²SCAN+rVV10": 3.111, "LDA": 2.903}, {"member": "+4% strain", "r²SCAN+rVV10": 3.083, "LDA": 2.871}], "agreement": {"margin": 0.005, "all methods": {"on_each_member's_sign": {"agree": 7, "disagree": 0}, "on_each_pair's_order": {"agree": 21, "disagree": 0}}, "LDA against r²SCAN+rVV10": {"on_each_member's_sign": {"agree": 7, "disagree": 0}, "on_each_pair's_order": {"agree": 21, "disagree": 0}, "mean_difference": -0.2, "mean_absolute_difference_as_percent_of_the_mean_size": 6.4, "mean_absolute_difference_in_changes_between_members_as_percent_of_their_mean_size": 28.6}}}, {"quantity": "the gap in the hollow that is lower in r²SCAN+rVV10, in eV", "methods_and_checks": ["Plane-wave PAW DFT in VASP, for free-standing layers with static nuclei, each in its method's own structure. Any values in HSE06 or the RPA are instead single points on the r²SCAN+rVV10 structures. Each layer's type of structure is assumed, and it may never have been made in that form. r²SCAN+rVV10's steps are 10% off measured ones in bilayers and 20% in thicker stacks, for BN and dichalcogenides. It puts MoS₂'s above those of WS₂, MoSe₂ and WSe₂, where the one study of all four puts it lowest. Barriers, binding energies and gaps weren't checked against measurements, and the one wall's width that was is 51% too large. "], "members": [{"member": "−4% strain", "r²SCAN+rVV10": 1.744, "LDA": 1.473, "HSE06": 2.172}, {"member": "−2% strain", "r²SCAN+rVV10": 1.734, "LDA": 1.466, "HSE06": 2.207}, {"member": "−1% strain", "r²SCAN+rVV10": 1.668, "LDA": 1.4, "HSE06": 2.138}, {"member": "0% strain", "r²SCAN+rVV10": 1.513, "LDA": 1.338, "HSE06": 1.912}, {"member": "+1% strain", "r²SCAN+rVV10": 1.254, "LDA": 1.208, "HSE06": 1.636}, {"member": "+2% strain", "r²SCAN+rVV10": 1.016, "LDA": 0.957, "HSE06": 1.383}, {"member": "+4% strain", "r²SCAN+rVV10": 0.596, "LDA": 0.513, "HSE06": 0.934}], "agreement": {"margin": 0.02, "all methods": {"on_each_member's_sign": {"agree": 7, "disagree": 0}, "on_each_pair's_order": {"agree": 17}}, "LDA against r²SCAN+rVV10": {"on_each_member's_sign": {"agree": 7, "disagree": 0}, "on_each_pair's_order": {"agree": 20, "disagree": 0}, "mean_difference": -0.167, "mean_absolute_difference_as_percent_of_the_mean_size": 12.3, "mean_absolute_difference_in_changes_between_members_as_percent_of_their_mean_size": 24.1}, "HSE06 against r²SCAN+rVV10": {"on_each_member's_sign": {"agree": 7, "disagree": 0}, "on_each_pair's_order": {"agree": 20, "disagree": 0}, "mean_difference": 0.408, "mean_absolute_difference_as_percent_of_the_mean_size": 30.0, "mean_absolute_difference_in_changes_between_members_as_percent_of_their_mean_size": 12.4}}}, {"quantity": "a lone shear wall's width in the continuum model, in nm", "methods_and_checks": ["Plane-wave PAW DFT in VASP, for free-standing layers with static nuclei, each in its method's own structure. Any values in HSE06 or the RPA are instead single points on the r²SCAN+rVV10 structures. Each layer's type of structure is assumed, and it may never have been made in that form. r²SCAN+rVV10's steps are 10% off measured ones in bilayers and 20% in thicker stacks, for BN and dichalcogenides. It puts MoS₂'s above those of WS₂, MoSe₂ and WSe₂, where the one study of all four puts it lowest. Barriers, binding energies and gaps weren't checked against measurements, and the one wall's width that was is 51% too large. "], "members": [{"member": "−4% strain", "r²SCAN+rVV10": 5.29, "LDA": 4.68}, {"member": "−2% strain", "r²SCAN+rVV10": 4.89, "LDA": 4.29}, {"member": "−1% strain", "r²SCAN+rVV10": 4.7, "LDA": 4.11}, {"member": "0% strain", "r²SCAN+rVV10": 4.53, "LDA": 3.94}, {"member": "+1% strain", "r²SCAN+rVV10": 4.36, "LDA": 3.79}, {"member": "+2% strain", "r²SCAN+rVV10": 4.21, "LDA": 3.65}, {"member": "+4% strain", "r²SCAN+rVV10": 3.91, "LDA": 3.39}]}]}